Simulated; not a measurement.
{"title": "Selective deposition: binding and first reactions of benzotriazole on methylated amorphous SiO₂ (a model of SiOCH), with 2.8 Si–CH₃ and 1.4 OH per nm²", "notation": "A star marks what is bound to the surface.", "series": [{"series": "Selective deposition: benzotriazole on each surface", "what_changes": "the surface"}, {"series": "Selective deposition: each inhibitor on methylated amorphous SiO₂ (a model of SiOCH), with 2.8 Si–CH₃ and 1.4 OH per nm²", "what_changes": "the inhibitor"}], "method": {"slab": "The slab was cut from a glass that the learned potential PET-MAD-S 1.6 quenched from the melt, and that r²SCAN+rVV10 relaxed to zero stress. Its lower part is held, and the cut bonds there are capped with H or OH. That potential chose which silanols to condense, and CH₃ then took the place of four of the six OH that were left. One OH lies in the open, and the other is sheltered, on a Si that also bears a CH₃. r²SCAN+rVV10 relaxed that, and found none of a learned potential's annealed forms lower. For this record DFT relaxed all but the 34 held atoms of the slab's 109 (Si₂₉C₄H₂₀O₅₆), in a periodic cell of 12.05 by 12.04 Å at 91° (1.45 nm²) that is 32.5 Å high.", "dft": "Plane-wave PAW DFT, with a cutoff of 540 eV (around which the plane waves fade out), the Γ point alone, Gaussian smearing of 0.01 eV and a dipole correction. Each gas is one molecule in a box, at the same cutoff. Structures were converged on r²SCAN+rVV10's own forces, to 0.03 eV/Å unless a doubt says otherwise, by our optimiser, in which a learned potential only chooses the next point. Each energy is then a single point with a search for lower electronic states, magnetic ones included. The values in HSE06-D3(BJ), optB88-vdW, rev-vdW-DF2 and ωB97M-V are such single points on r²SCAN+rVV10's structures, and not those methods' own minima or saddles.", "search_for_poses": "Poses of the whole molecule were proposed by the learned potential PET-MAD-S 1.6.0 and another learned potential, from 240 starts and by brief heating. DFT relaxed 7 of the lowest. The bound state is the lowest that stayed whole, of those and of the reactions' own starts, and a lower one may exist.", "search_for_reactions": "The sorts of reaction were chosen by rule, from the molecule's groups and the face's sites. Each was searched with the potential PET-MAD (PET-MAD-S 1.6, learned from r²SCAN without spin), with D3(BJ) added, from many docked starts at a few sites of each kind and from the lowest poses, by climbing from half-made bonds and by driving them. A second search with a learned potential proposed further paths. DFT followed the likeliest paths of the likeliest sorts, going by their tops and by how firmly their products are held. A product is its own path's, and a lower one may lie at another site. A saddle has a negative curvature in DFT, and was followed down on both sides. No barrier was searched for between the gas, the bound state and a path's own start. A lower path, or another reaction altogether, may exist.", "warnings": "The optimiser's points go through the program's interface for dynamics, which can warn of a trajectory's energy whenever the search jumps to an unrelated structure. A real change of electronic state at a given structure shows against its single point, and is then listed as a doubt.", "states": "All of these are r²SCAN+rVV10's, unless a key names another method. An atom's number is its place in the cell, and a bonded neighbour is any atom within about 1.3 times the sum of the covalent radii, which at a saddle can be a mere contact. Energies count from the surface before the step, with any arriving gas far away. An imaginary wavenumber is from DFT's curvature along a direction that the optimiser's model gave, so its size is a lower limit. A slab's gap and edges are those of the whole thin slab at its k-points, surface states and underside included, so they aren't the material's own. Where a molecule has no bound empty level, its LUMO is a state of its box. The dipole is the whole cell's, and is positive where its positive end is on top. Lists of vibrations hold the other atoms still, and so can give a smaller imaginary one. Positions are those of the molecule and the atoms that hold it, with the vacuum along +z."}, "known_errors": ["This method's transition states missed our check against measurements: r²SCAN+rVV10 put 18 of 19, mostly of small molecules on silicon and metals, lower against the gas than experiments do, and was off by 0.38 eV on average (76% of their mean size, or 3.7 decades in a rate at 250 °C), and rev-vdW-DF2 by 0.30 eV (59%). A second check judged r²SCAN+rVV10's mean errors by pass marks that we fixed beforehand. Its measurements are mostly of small molecules, and its desorptions mostly of weakly bound ones, near 200 K. The 55 free-energy barriers to desorption from metals were 22% off, mostly too high, which passes, but is no better than guessing one value for all (rev-vdW-DF2 was 30% off, mostly too low, and misses). Without Au and Ag r²SCAN+rVV10's error is 32%, which would miss. The 31 on bare oxides and graphite were 18% off, which passes (rev-vdW-DF2 was 29% off, and misses). The 20 prefactors of desorption were 1.5 decades off, mostly too high, which only just passes, but is no better than guessing one value for all. The 16 free-energy barriers to a first reaction on metals were 26% off, mostly too low, which misses (rev-vdW-DF2 was 26% off, mostly too low, and misses). The 14 free-energy barriers to a layer's decomposition on metals were 51% off, mostly too high, which misses, and is no better than guessing one value for all (rev-vdW-DF2 was 50% off, and misses). The worst was four times too high, in a perfect layer that left its fragments no free site, and 3 more layers gave no value. The 10 chances that a precursor reacts at a collision were 4.2 decades off, too high in 8, which misses, and is no better than guessing one value for all (rev-vdW-DF2 was 4.0 decades off, too high in 8, and misses). About half of those references are our estimates from the dose that saturates a face, whereas the calculation is for its best site. The 12 chances that H₂ or CH₄ reacts at a collision with a metal were 1.6 decades off, too high in 12, which passes (rev-vdW-DF2 was 1.0 decades off, too high in 10, and passes). The 43 full layers' densities were 27% off, which misses. On metals the outcome was right for 42 of 43 molecules that react on heating, and 18 of 27 that leave whole, which misses. Another 5 of its slowest cases hadn't ended. No rate was checked for a precursor of Mo, Ru or Hf, on a native oxide, or for any precursor on a layer.", "In r²SCAN+rVV10, 39 bound states moved by 0.02 eV on average (1% of the binding), and by 0.2 eV at most. The tops of 34 fastest reactions moved by 0.11 eV (11% of the barrier): four were lower by 0.1 to 0.5 eV, and three were higher, the worst by 0.8 and 1.2 eV. Once a slower reaction's top fell by 0.5 eV, which made it the fastest. Both searches share their potentials and their rules for sites, so they can miss the same path.", "Outside the rates, energies are electronic ones, extrapolated to no smearing, with no zero-point, thermal or entropy terms and no spin–orbit coupling. They hold for this slab and coverage, and the slab's size wasn't varied for this case.", "The face is one ideal slab, without steps, defects or impurities other than any that its description names, and it carries one such molecule in each cell.", "These are calculated steps on ideal slabs, and no forecast of whether or where a film grows, even where the methods agree. A rule that we built on such steps called 22 of 50 published cases of selective deposition rightly (44%), where always saying “no selectivity” gets 25.", "The SiOCH slab may not be in its lowest form. "], "doubts": ["This is one patch of 1.5 nm² of one glass, whose sites differ from each other and from other patches'. It has strained small rings, and hollows about 5 Å deep. Its methyls are all on top, where a real low-k film also has them inside, and often pores."], "binding": {"value": {"quantity": "adsorption energy, which is negative where it binds. With its sign turned it's the barrier to desorption, if none lies in the way of adsorption", "eV": {"r²SCAN+rVV10": -0.94, "HSE06-D3(BJ)": -1.02, "optB88-vdW": -1.05, "rev-vdW-DF2": -0.9, "ωB97M-V": -0.94}, "agreement": "The slab's 5 methods with dispersion agree on the sign, and span 0.15 eV, or 16% of r²SCAN+rVV10's value."}, "relaxed_poses_above_the_lowest_in_r²SCAN+rVV10_eV": "0.00, 0.00, 0.05, 0.07, 0.07, 0.07, 0.09. These are the relaxations' own energies, before any search for a lower magnetic state.", "held_by": "1 hydrogen bond between its N and the face's H and 1 hydrogen bond between its H and the face's O", "shortest_distances_Å": {"its N to the face's H": 1.69, "its H to the face's O": 1.96}, "states": {"the surface alone": {"bonded_neighbours_Å": {"O77": "Si69 1.61, Si74 1.62", "H107": "O106 0.96"}, "bader_charges_e": {"O77": -1.68, "H107": 0.61}, "gap_eV": {"r²SCAN+rVV10": 6.29, "HSE06-D3(BJ)": 7.33}, "band_edges_from_the_vacuum_eV": {"r²SCAN+rVV10": {"highest_filled": -7.73, "lowest_empty": -1.43}, "HSE06-D3(BJ)": {"highest_filled": -8.57, "lowest_empty": -1.24}}, "dipole_e_Å": -0.13}, "the free molecule": {"bonded_neighbours_Å": {"N114": "H122 1.01, C113 1.36, N115 1.36", "N116": "N115 1.29, C117 1.38", "H122": "N114 1.01"}, "bader_charges_e": {"N114": -0.84, "N116": -0.53, "H122": 0.45}, "homo_lumo_gap_eV": {"r²SCAN+rVV10": 4.18, "HSE06-D3(BJ)": 4.96}}, "the bound molecule": {"bonded_neighbours_Å": {"O77": "Si69 1.63, Si74 1.64", "H107": "O106 1.00", "N114": "H122 1.02, N115 1.34, C113 1.36", "N116": "N115 1.29, C117 1.37", "H122": "N114 1.02"}, "bader_charges_e": {"O77": -1.68, "H107": 0.66, "N114": -0.83, "N116": -0.62, "H122": 0.51, "sum over the atoms from the gas": 0.05}, "gap_eV": {"r²SCAN+rVV10": 4.13, "HSE06-D3(BJ)": 4.92}, "dipole_e_Å": 0.19}}, "vibrations": {"method": "r²SCAN+rVV10, harmonic, with imaginary wavenumbers written as negative", "moving_atoms": "C6H6N3O", "zero_point_energy_less_the_reactants_eV": 0.05, "wavenumbers_per_cm": [3407, 3206, 3194, 3180, 3165, 2973, 1654, 1626, 1534, 1493, 1442, 1423, 1331, 1310, 1296, 1260, 1173, 1147, 1101, 1089, 1039, 1017, 997, 959, 931, 919, 868, 843, 798, 788, 774, 759, 660, 644, 587, 548, 528, 436, 421, 322, 272, 220, 103, 69, 65, 48, 28, 19]}, "positions_Å": "Si69 18.20 -0.79 14.42; Si74 19.43 1.85 14.89; O77 18.22 0.74 14.99; O106 10.98 0.88 15.96; H107 11.96 0.95 16.12; C110 14.02 3.68 19.32; C111 15.43 3.72 19.26; C112 16.15 2.98 18.34; C113 15.40 2.19 17.47; N114 15.70 1.33 16.45; N115 14.58 0.80 15.93; N116 13.56 1.28 16.56; C117 13.99 2.14 17.53; C118 13.28 2.89 18.47; H119 13.52 4.29 20.07; H120 15.97 4.35 19.96; H121 17.23 3.01 18.31; H122 16.59 1.08 16.03; H123 12.20 2.85 18.51"}, "reactions": [{"sort": "condensation of its N–H with the face's O–H group", "equation": "OH* + benzotriazole → C₆H₄N₃* + H₂O", "reacting_bonds": {"where_the_path's_search_began": "in place of an OH bonded to one Si, with the acid's other N binding", "bonds_to_form": ["H122–O106", "Si71–N115"], "bonds_to_break": ["N114–H122", "Si71–O106"]}, "outcome": "Two saddles were found on the path.", "values": [{"quantity": "barrier, from the bound molecule to the highest saddle", "eV": {"r²SCAN+rVV10": 1.37, "HSE06-D3(BJ)": 1.5, "optB88-vdW": 1.46, "rev-vdW-DF2": 1.4, "ωB97M-V": 1.5}, "agreement": "The slab's 5 methods with dispersion span 0.13 eV, or 9% of r²SCAN+rVV10's value."}, {"quantity": "energy of the highest saddle, from the reactants apart", "eV": {"r²SCAN+rVV10": 0.43, "HSE06-D3(BJ)": 0.48, "optB88-vdW": 0.41, "rev-vdW-DF2": 0.5, "ωB97M-V": 0.56}, "agreement": "The slab's 5 methods with dispersion agree on the sign, and span 0.15 eV, or 35% of r²SCAN+rVV10's value."}, {"quantity": "reaction energy with all the products on the surface, from the reactants apart", "eV": {"r²SCAN+rVV10": 0.02, "HSE06-D3(BJ)": -0.01, "optB88-vdW": -0.12, "rev-vdW-DF2": 0.06, "ωB97M-V": 0.02}, "agreement": "The slab's 5 methods with dispersion disagree on the sign, and span 0.18 eV."}, {"quantity": "reaction energy with the by-product in the gas, from the reactants apart", "eV": {"r²SCAN+rVV10": 0.33, "HSE06-D3(BJ)": 0.25, "optB88-vdW": 0.18, "rev-vdW-DF2": 0.31, "ωB97M-V": 0.31}, "agreement": "The slab's 5 methods with dispersion agree on the sign, and span 0.15 eV, or 45% of r²SCAN+rVV10's value."}, {"quantity": "desorption energy of the by-product, which includes the surface's relaxation afterwards, with no barrier searched for", "eV": {"r²SCAN+rVV10": 0.31, "HSE06-D3(BJ)": 0.26, "optB88-vdW": 0.3, "rev-vdW-DF2": 0.25, "ωB97M-V": 0.28}, "agreement": "The slab's 5 methods with dispersion agree on the sign, and span 0.06 eV, or 19% of r²SCAN+rVV10's value."}], "notes": ["Where two minima follow each other on the path, the saddle between them wasn't located. They can differ in conformation or in bonding."], "states": [{"state": "the path's start", "is": "a minimum", "energy_eV": -0.62, "lengths_Å": {"H122–O106": 1.92, "Si71–N115": 4.0, "N114–H122": 1.02, "Si71–O106": 1.64}}, {"state": "intermediate 1", "is": "a minimum", "energy_eV": -0.62, "lengths_Å": {"H122–O106": 1.98, "Si71–N115": 3.63, "N114–H122": 1.01, "Si71–O106": 1.63}, "bonded_neighbours_Å": {"Si71": "O78 1.61, O65 1.62, O66 1.63, O106 1.63", "O106": "H107 0.96, Si71 1.63", "N114": "H122 1.01, N115 1.35, C113 1.35", "N115": "N116 1.29, N114 1.35", "H122": "N114 1.01"}, "bader_charges_e": {"Si71": 3.36, "O106": -1.43, "N114": -0.86, "N115": -0.07, "H122": 0.5}, "gap_eV": {"r²SCAN+rVV10": 4.14, "HSE06-D3(BJ)": 4.92}, "dipole_e_Å": -0.07}, {"state": "saddle 1", "is": "a saddle", "energy_eV": 0.43, "lengths_Å": {"H122–O106": 1.08, "Si71–N115": 1.95, "N114–H122": 1.44, "Si71–O106": 1.81}, "angles_deg": {"N114–H122–O106": 139, "Si71–O106–H122": 106, "O106–Si71–N115": 78}, "imaginary_wavenumber_per_cm": 45, "bonded_neighbours_Å": {"Si71": "O78 1.62, O66 1.65, O65 1.67, O106 1.81, N115 1.95", "O106": "H107 0.97, H122 1.08, Si71 1.81", "N114": "N115 1.35, C113 1.35", "N115": "N116 1.30, N114 1.35, Si71 1.95", "H122": "O106 1.08"}, "bader_charges_e": {"Si71": 3.35, "O106": -1.35, "N114": -0.79, "N115": -0.44, "H122": 0.63}, "gap_eV": {"r²SCAN+rVV10": 3.77, "HSE06-D3(BJ)": 4.52}, "dipole_e_Å": 0.31}, {"state": "intermediate 2", "is": "a minimum", "energy_eV": 0.38, "lengths_Å": {"H122–O106": 0.98, "Si71–N115": 1.85, "N114–H122": 1.82, "Si71–O106": 1.99}}, {"state": "saddle 2", "is": "a saddle", "energy_eV": 0.42, "lengths_Å": {"H122–O106": 0.97, "Si71–N115": 1.8, "N114–H122": 2.11, "Si71–O106": 2.43}, "angles_deg": {"N114–H122–O106": 114, "Si71–O106–H122": 103, "O106–Si71–N115": 71}, "imaginary_wavenumber_per_cm": 31, "bonded_neighbours_Å": {"Si71": "O78 1.61, O65 1.62, O66 1.65, N115 1.80", "O106": "H122 0.97, H107 0.98", "N114": "N115 1.33, C113 1.35", "N115": "N116 1.33, N114 1.33, Si71 1.80", "H122": "O106 0.97"}, "bader_charges_e": {"Si71": 3.33, "O106": -1.23, "N114": -0.68, "N115": -0.58, "H122": 0.6}, "gap_eV": {"r²SCAN+rVV10": 3.58, "HSE06-D3(BJ)": 4.31}, "dipole_e_Å": 0.09}, {"state": "intermediate 3", "is": "a minimum", "energy_eV": -0.01, "lengths_Å": {"H122–O106": 0.97, "Si71–N115": 1.77, "N114–H122": 2.01, "Si71–O106": 4.9}}, {"state": "the path's end", "is": "a minimum", "energy_eV": 0.02, "lengths_Å": {"H122–O106": 0.97, "Si71–N115": 1.77, "N114–H122": 2.04, "Si71–O106": 4.7}, "bonded_neighbours_Å": {"Si71": "O78 1.60, O65 1.61, O66 1.62, N115 1.77", "O106": "H107 0.96, H122 0.97", "N114": "N115 1.33, C113 1.35", "N115": "N114 1.33, N116 1.34, Si71 1.77", "H122": "O106 0.97"}, "bader_charges_e": {"Si71": 3.33, "O106": -1.18, "N114": -0.68, "N115": -0.62, "H122": 0.59}, "gap_eV": {"r²SCAN+rVV10": 3.49, "HSE06-D3(BJ)": 4.22}, "dipole_e_Å": -0.36}, {"state": "the surface after the step", "is": "a minimum", "lengths_Å": {"Si71–N115": 1.77}, "bonded_neighbours_Å": {"Si71": "O78 1.60, O65 1.61, O66 1.62, N115 1.77", "N114": "N115 1.33, C113 1.35", "N115": "N114 1.33, N116 1.34, Si71 1.77"}, "bader_charges_e": {"Si71": 3.33, "N114": -0.65, "N115": -0.62}, "gap_eV": {"r²SCAN+rVV10": 3.53, "HSE06-D3(BJ)": 4.26}, "band_edges_from_the_vacuum_eV": {"r²SCAN+rVV10": {"highest_filled": -5.94, "lowest_empty": -2.41}, "HSE06-D3(BJ)": {"highest_filled": -6.32, "lowest_empty": -2.07}}, "dipole_e_Å": -0.09}, {"state": "the leaving gas", "is": "a molecule of H₂O", "lengths_Å": {"H122–O106": 0.96}, "bonded_neighbours_Å": {"O106": "H122 0.96, H107 0.96", "H122": "O106 0.96"}, "bader_charges_e": {"O106": -1.13, "H122": 0.57}, "homo_lumo_gap_eV": {"r²SCAN+rVV10": 7.22, "HSE06-D3(BJ)": 7.97}}], "vibrations_at_its_top": {"method": "r²SCAN+rVV10, harmonic, with imaginary wavenumbers written as negative", "moving_atoms": "C6H6N3OSi", "zero_point_energy_less_the_reactants_eV": -0.0, "wavenumbers_per_cm": [3713, 3190, 3186, 3173, 3161, 2072, 1654, 1602, 1531, 1476, 1431, 1404, 1349, 1330, 1286, 1244, 1212, 1171, 1166, 1145, 1027, 1002, 995, 960, 939, 910, 864, 814, 787, 761, 720, 691, 654, 619, 604, 591, 576, 526, 489, 442, 383, 321, 282, 274, 180, 146, 130, 71, 39, 24, -33]}, "positions_Å": {"saddle 1": "O65 10.65 1.74 13.44; O66 10.64 -0.73 13.88; Si71 10.28 0.68 14.67; O78 8.73 1.08 14.91; O106 11.25 1.80 15.72; H107 11.07 2.72 15.50; C110 10.66 -2.97 19.87; C111 10.87 -1.73 20.50; C112 10.89 -0.54 19.81; C113 10.68 -0.62 18.43; N114 10.64 0.32 17.46; N115 10.42 -0.35 16.31; N116 10.32 -1.65 16.46; C117 10.47 -1.87 17.78; C118 10.46 -3.07 18.51; H119 10.66 -3.87 20.47; H120 11.03 -1.72 21.58; H121 11.05 0.41 20.31; H122 11.07 1.49 16.74; H123 10.29 -4.01 18.01", "the surface after the step": "O65 10.72 1.82 13.39; O66 10.57 -0.82 13.85; Si71 10.29 0.67 14.43; O78 8.80 1.00 14.91; C110 15.11 1.62 18.02; C111 14.20 2.36 18.82; C112 12.86 2.42 18.53; C113 12.43 1.72 17.39; N114 11.20 1.62 16.85; N115 11.40 0.84 15.79; N116 12.66 0.43 15.57; C117 13.34 0.98 16.59; C118 14.71 0.93 16.91; H119 16.16 1.62 18.30; H120 14.58 2.89 19.69; H121 12.16 2.98 19.14; H123 15.41 0.37 16.30"}}, {"sort": "scission of its N–H bond", "equation": "benzotriazole → C₆H₄N₃* + H*, by N–H scission, opening one of the face's Si–O bonds", "reacting_bonds": {"where_the_path's_search_began": "with the molecule's H brought to an O atom bonded to two Si, and its N to a Si atom bonded to four O, across the bond between those", "bonds_to_form": ["H122–O61", "N115–Si52"], "bonds_to_break": ["N114–H122", "O61–Si52"]}, "outcome": "One saddle was found on the path.", "values": [{"quantity": "barrier, from the bound molecule to the highest saddle", "eV": {"r²SCAN+rVV10": 1.89, "HSE06-D3(BJ)": 1.96, "optB88-vdW": 1.86, "rev-vdW-DF2": 1.95, "ωB97M-V": 1.97}, "agreement": "The slab's 5 methods with dispersion span 0.11 eV, or 6% of r²SCAN+rVV10's value."}, {"quantity": "energy of the highest saddle, from the reactants apart", "eV": {"r²SCAN+rVV10": 0.94, "HSE06-D3(BJ)": 0.93, "optB88-vdW": 0.81, "rev-vdW-DF2": 1.05, "ωB97M-V": 1.03}, "agreement": "The slab's 5 methods with dispersion agree on the sign, and span 0.24 eV, or 26% of r²SCAN+rVV10's value."}, {"quantity": "reaction energy with all the products on the surface, from the reactants apart", "eV": {"r²SCAN+rVV10": 0.77, "HSE06-D3(BJ)": 0.73, "optB88-vdW": 0.61, "rev-vdW-DF2": 0.9, "ωB97M-V": 0.76}, "agreement": "The slab's 5 methods with dispersion agree on the sign, and span 0.29 eV, or 38% of r²SCAN+rVV10's value."}], "states": [{"state": "the saddle", "is": "a saddle", "energy_eV": 0.94, "lengths_Å": {"H122–O61": 1.16, "N115–Si52": 1.93, "N114–H122": 1.3, "O61–Si52": 1.99}, "angles_deg": {"N114–H122–O61": 143, "Si52–O61–H122": 93, "O61–Si52–N115": 75}, "imaginary_wavenumber_per_cm": 524, "bonded_neighbours_Å": {"Si52": "O54 1.62, O33 1.62, O53 1.66, O61 1.99, N115 1.93", "O61": "H122 1.16, Si67 1.63, Si52 1.99", "N114": "H122 1.30, C113 1.34, N115 1.35", "N115": "N116 1.30, N114 1.35, Si52 1.93", "H122": "O61 1.16, N114 1.30"}, "bader_charges_e": {"Si52": 3.34, "O61": -1.55, "N114": -0.79, "N115": -0.47, "H122": 0.6, "sum over the atoms from the gas": -0.08}, "gap_eV": {"r²SCAN+rVV10": 3.58, "HSE06-D3(BJ)": 4.35}, "dipole_e_Å": 0.27}, {"state": "the path's end", "is": "a minimum", "energy_eV": 0.77, "lengths_Å": {"H122–O61": 0.99, "N115–Si52": 1.83, "N114–H122": 1.67, "O61–Si52": 2.56}, "bonded_neighbours_Å": {"Si52": "O54 1.58, O53 1.61, O33 1.61, N115 1.83", "O61": "H122 0.99, Si67 1.61", "N114": "N115 1.34, C113 1.34", "N115": "N116 1.32, N114 1.34, Si52 1.83", "H122": "O61 0.99"}, "bader_charges_e": {"Si52": 3.33, "O61": -1.49, "N114": -0.71, "N115": -0.57, "H122": 0.62, "sum over the atoms from the gas": -0.14}, "gap_eV": {"r²SCAN+rVV10": 3.5, "HSE06-D3(BJ)": 4.25}, "dipole_e_Å": 0.07}]}], "rates": {"about": "Rates are by transition-state theory, from each named method's energies on r²SCAN+rVV10's structures, with a value for each temperature. The spread is the range of the methods' logarithms. rev-vdW-DF2 and optB88-vdW are close kin, so their agreement shows little. Gases are ideal, with their translation, rigid rotation, symmetry number and spin. Calculated vibrations are r²SCAN+rVV10's harmonic ones, of the whole molecule and of the surface's light atoms that it engages. A small imaginary one counts as real, and any under 50 cm⁻¹ is raised to that. Estimated vibrations come from a rule of ours, which turns a gas's rigid motions into soft vibrations and is fitted to calculated ones, so their prefactors are only typical ones. On 919 calculated states, most of them outside that fit, it misses the free energy's thermal part by 12% on average (about 13-fold in a rate at 280 °C), and by far more with bulky ligands, so it's shifted to match a like calculated state where there is one. Every site is taken to cover 0.2 nm², to match the calculated one, to ignore its neighbours and to trap each molecule that strikes it while it's empty. Desorption follows from that by detailed balance. “At once” marks a constant over kT/h, about 10¹³ s⁻¹, where this theory fails and no spread is given. A reaction's rate is how fast an unreacted site is converted for good, if that were its only reaction. A product can fall back until its by-product leaves, or until a further step uses it up, which is assumed to take a second. Only the time that a site spends unreacted is counted, so a rate can exceed that step's. The rate includes the wait for a molecule, so it can't exceed the collisions, and methods that all reach that limit may still differ on the barrier. Tunnelling, other conformers and a weakly bound molecule's free gliding are left out, so the spread isn't the whole error. These are single steps on an ideal face, and not rates of growth.", "celsius": [150, 250, 350, 450], "gas_pressure_Pa": 10, "log10_collisions_with_a_site_per_second": [4.4, 4.3, 4.3, 4.3], "the_whole_molecule": {"vibrations": "calculated", "entropy_of_adsorption_J_per_mol_K_at_250_C_and_1_bar": -183, "desorption": {"log10_prefactor_per_second_at_250_C": 17.7, "arrhenius_activation_energy_eV_at_250_C": {"r²SCAN+rVV10": 0.84, "rev-vdW-DF2": 0.8, "optB88-vdW": 0.95, "HSE06-D3(BJ)": 0.92, "ωB97M-V": 0.84}, "log10_rate_constant_per_second": {"r²SCAN+rVV10": [7.6, 9.6, 10.9, 11.8], "rev-vdW-DF2": [8.1, 9.9, 11.2, 12.0], "optB88-vdW": [6.3, 8.5, 10.0, 11.0], "HSE06-D3(BJ)": [6.7, 8.8, 10.2, 11.2], "ωB97M-V": [7.7, 9.6, 10.9, 11.8], "spread": [1.8, 1.4, 1.2, 1.0]}}, "log10_share_of_sites_taken_if_it_did_not_react": {"r²SCAN+rVV10": [-3.3, -5.2, -6.6, -7.5], "rev-vdW-DF2": [-3.7, -5.6, -6.9, -7.8], "optB88-vdW": [-2.0, -4.2, -5.7, -6.8], "HSE06-D3(BJ)": [-2.3, -4.5, -5.9, -7.0], "ωB97M-V": [-3.3, -5.3, -6.6, -7.5], "spread": [1.7, 1.4, 1.2, 1.0]}}, "reactions": [{"equation": "OH* + benzotriazole → C₆H₄N₃* + H₂O", "vibrations": "calculated", "over_its_transition_state_from_the_bound_molecule": {"log10_prefactor_per_second_at_250_C": 11.6, "arrhenius_activation_energy_eV_at_250_C": {"r²SCAN+rVV10": 1.32, "rev-vdW-DF2": 1.35, "optB88-vdW": 1.41, "HSE06-D3(BJ)": 1.45, "ωB97M-V": 1.45}, "log10_rate_constant_per_second": {"r²SCAN+rVV10": [-4.1, -1.1, 0.9, 2.4], "rev-vdW-DF2": [-4.5, -1.4, 0.7, 2.2], "optB88-vdW": [-5.2, -2.0, 0.2, 1.8], "HSE06-D3(BJ)": [-5.7, -2.4, -0.1, 1.5], "ωB97M-V": [-5.6, -2.3, -0.1, 1.5], "spread": [1.6, 1.3, 1.0, 0.9]}}, "log10_reverse_rate_constant_per_second": {"r²SCAN+rVV10": [6.3, 7.1, 7.6, 8.0], "rev-vdW-DF2": [6.0, 6.9, 7.4, 7.8], "optB88-vdW": [5.0, 6.0, 6.7, 7.2], "HSE06-D3(BJ)": [5.4, 6.4, 7.0, 7.5], "ωB97M-V": [4.8, 5.9, 6.6, 7.1], "spread": [1.5, 1.2, 1.0, 0.9]}, "desorption_of_its_by_product": {"log10_rate_constant_per_second": {"r²SCAN+rVV10": [12.6, "at once", "at once", "at once"], "rev-vdW-DF2": ["at once", "at once", "at once", "at once"], "optB88-vdW": [12.8, "at once", "at once", "at once"], "HSE06-D3(BJ)": ["at once", "at once", "at once", "at once"], "ωB97M-V": ["at once", "at once", "at once", "at once"]}}, "log10_chance_that_a_colliding_molecule_reacts_before_it_leaves": {"r²SCAN+rVV10": [-11.8, -10.7, -9.9, -9.4], "rev-vdW-DF2": [-12.6, -11.4, -10.5, -9.9], "optB88-vdW": [-11.5, -10.5, -9.8, -9.2], "HSE06-D3(BJ)": [-12.3, -11.1, -10.3, -9.7], "ωB97M-V": [-13.3, -11.9, -11.0, -10.3], "spread": [1.8, 1.4, 1.2, 1.1]}, "log10_rate_per_site_per_second_if_it_were_the_only_reaction": {"r²SCAN+rVV10": [-7.4, -6.4, -5.6, -5.1], "rev-vdW-DF2": [-8.2, -7.0, -6.2, -5.6], "optB88-vdW": [-7.1, -6.1, -5.5, -5.0], "HSE06-D3(BJ)": [-8.0, -6.8, -6.0, -5.5], "ωB97M-V": [-8.9, -7.6, -6.7, -6.0], "spread": [1.8, 1.5, 1.2, 1.0]}}, {"equation": "benzotriazole → C₆H₄N₃* + H*, by N–H scission, opening one of the face's Si–O bonds", "note": "By r²SCAN+rVV10 at 150 °C its product mostly falls back, so its rate rests on the assumed further step, and would be higher if that is quicker.", "vibrations": "calculated and estimated", "over_its_transition_state_from_the_bound_molecule": {"log10_prefactor_per_second_at_250_C": 11.6, "log10_rate_constant_per_second": {"r²SCAN+rVV10": [-10.3, -6.1, -3.3, -1.2], "rev-vdW-DF2": [-11.1, -6.7, -3.8, -1.7], "optB88-vdW": [-10.0, -5.8, -3.0, -1.0], "HSE06-D3(BJ)": [-11.1, -6.8, -3.8, -1.7], "ωB97M-V": [-11.3, -6.9, -3.9, -1.8], "spread": [1.3, 1.1, 0.9, 0.8]}}, "log10_rate_per_site_per_second_if_it_were_the_only_reaction": {"r²SCAN+rVV10": [-24.7, -22.8, -21.6, -20.7], "rev-vdW-DF2": [-26.2, -24.0, -22.6, -21.5], "optB88-vdW": [-22.7, -21.2, -20.2, -19.5], "HSE06-D3(BJ)": [-24.1, -22.4, -21.2, -20.4], "ωB97M-V": [-24.6, -22.7, -21.5, -20.6], "spread": [3.5, 2.8, 2.4, 2.0]}}]}, "run_times": ["placing of the adsorbate's starts, by geometry alone: 4 s on 4 vCPUs (AMD EPYC).", "relaxations with a learned potential, and not DFT, 2 runs (123 atoms): 2 to 52 s each on one shared H100.", "anneals by molecular dynamics, and relaxations with a learned potential, and not DFT, 3 runs (120 to 123 atoms): 12 to 34 s each on one shared H100.", "search for poses with the learned potential PET-MAD-S 1.6.0 and D3 (123 atoms): 1,914 s on 16 vCPUs (Intel Xeon).", "r²SCAN+rVV10 relaxation, with the learned potential PET-MAD choosing the steps, 12 runs (109 to 123 atoms): 42 to 180 s each on 16 vCPUs (AMD EPYC, Intel Xeon).", "r²SCAN+rVV10 single point, with a search for lower electronic states, 16 runs (109 to 123 atoms): 48 to 186 s each on 16 vCPUs (AMD EPYC, Intel Xeon).", "r²SCAN+rVV10 relaxation of a molecule in the DFT code, with the learned potential PET-MAD choosing the steps, 2 runs (3 to 14 atoms): 22 to 31 s each on 8 vCPUs (AMD EPYC).", "r²SCAN+rVV10 single point of a molecule in the DFT code, with a search for lower electronic states, 2 runs (3 to 14 atoms): 26 to 40 s each on 8 vCPUs (AMD EPYC).", "search for the step's paths with the learned potential PET-MAD and D3(BJ), 2 runs (123 atoms): 4,555 to 5,787 s each on 16 vCPUs (AMD EPYC).", "first guesses at the step's saddles with the learned potential PET-MAD and D3(BJ), 2 runs (123 atoms): 727 to 747 s each on 16 vCPUs (AMD EPYC).", "searches for saddles and their ends with a learned potential, and not DFT, 6 runs (123 atoms): 21 to 134 s each on one shared H100.", "turning groups about their bonds, with no energies, 2 runs: 3 s each on 4 vCPUs (AMD EPYC).", "checks of the proposed structures with the learned potential PET-MAD and D3(BJ), 2 runs (123 atoms): 197 to 223 s each on 8 vCPUs (AMD EPYC).", "r²SCAN+rVV10 search for saddles and their ends in the DFT code, with the learned potential PET-MAD choosing the steps, 2 runs (123 atoms): 896 to 2,964 s each on 16 vCPUs (AMD EPYC).", "rev-vdW-DF2 single point of a molecule in the DFT code, with a search for lower electronic states, 2 runs (3 to 14 atoms): 20 to 21 s each on 8 vCPUs (AMD EPYC).", "optB88-vdW single point of a molecule in the DFT code, with a search for lower electronic states, 2 runs (3 to 14 atoms): 20 to 22 s each on 8 vCPUs (AMD EPYC, Intel Xeon).", "HSE06-D3(BJ) single point of a molecule in the DFT code, with a search for lower electronic states, 2 runs (3 to 14 atoms): 20 to 28 s each on 8 vCPUs (AMD EPYC, Intel Xeon).", "ωB97M-V single point of a molecule in the DFT code, with a search for lower electronic states, 2 runs (3 to 14 atoms): 65 to 111 s each on 8 vCPUs (AMD EPYC, Intel Xeon).", "rev-vdW-DF2 single point, with a search for lower electronic states, 2 runs (109 to 123 atoms): 34 to 61 s each on 16 vCPUs (AMD EPYC, Intel Xeon).", "optB88-vdW single point, with a search for lower electronic states, 2 runs (109 to 123 atoms): 43 to 64 s each on 16 vCPUs (AMD EPYC).", "HSE06-D3(BJ) single point, with a search for lower electronic states, 2 runs (109 to 123 atoms): 15 to 16 s each on one H200.", "ωB97M-V single point, with a search for lower electronic states, 2 runs (109 to 123 atoms): 32 to 33 s each on one H200.", "rev-vdW-DF2 single points on 5 structures in the DFT code, with a search for lower electronic states (123 atoms): 337 s on 16 vCPUs (AMD EPYC).", "optB88-vdW single points on 5 structures in the DFT code, with a search for lower electronic states (123 atoms): 322 s on 16 vCPUs (AMD EPYC).", "HSE06-D3(BJ) single points on 5 structures in the DFT code, with a search for lower electronic states (123 atoms): 75 s on one H200.", "ωB97M-V single points on 5 structures in the DFT code, with a search for lower electronic states (123 atoms): 204 s on one H100.", "rev-vdW-DF2 single points on 3 structures in the DFT code, with a search for lower electronic states (123 atoms): 208 s on 16 vCPUs (AMD EPYC).", "optB88-vdW single points on 3 structures in the DFT code, with a search for lower electronic states (123 atoms): 201 s on 16 vCPUs (AMD EPYC).", "HSE06-D3(BJ) single points on 3 structures in the DFT code, with a search for lower electronic states (123 atoms): 57 s on one H100.", "ωB97M-V single points on 3 structures in the DFT code, with a search for lower electronic states (123 atoms): 103 s on one H200.", "r²SCAN+rVV10 force constants by finite differences in the DFT code, 9 runs (109 to 123 atoms): 211 to 1,355 s each on 16 vCPUs (AMD EPYC, Intel Xeon).", "r²SCAN+rVV10 force constants by finite differences in the DFT code, 2 runs (3 to 14 atoms): 72 to 341 s each on 8 vCPUs (AMD EPYC)."]}